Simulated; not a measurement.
{"material": "amorphous Zr₉₅La₅ oxynitride with 20% N", "nominal_atomic_percent": {"La": 1.79, "N": 12.85, "O": 51.38, "Zr": 33.98}, "how_its_cells_were_made": "The learned potential PET-MAD-S 1.6 cooled 6 melts of about 99 atoms (starting temperature 4000 to 4400 K) at 88 to 290 K/ps, with its pressure corrected to DFT's, to 45% of their starting temperature, and then to 300 K in a few ps. VASP, in r²SCAN+rVV10 without spin, then relaxed each glass's atoms and volume at 0 K. Springs kept the hot anions from pairing. So fast a quench leaves more disorder than a real glass has, and the composition may really crystallise or unmix.", "cells": 6, "density": {"method": "The volume that VASP's r²SCAN+rVV10 gave after the learned potential's quench.", "known_error": "It was 4% from the measured density (root mean square) in 45 oxide glasses and dense films.", "g_per_cm3": 5.55}, "thermal_conductivity": {"method": "Calculated by the harmonic theory of Allen and Feldman, in r²SCAN+rVV10 without spin, by our plane-wave PAW DFT code. That relaxed each cell's atoms again at its volume, to 0.003 eV/Å, and found its force constants by perturbation theory, at 500 eV and Γ. They were interpolated to 4×4×4 wavevectors, with the long-ranged forces of the Born charges. A mode's diffusivity sums its couplings to the others by the heat flux, and we gave that sum's delta function a Gaussian's standard deviation of 1.1 to 1.2 meV, which is four spacings of the lower half of the modes. The modes have Bose–Einstein statistics, and the structure is frozen at every temperature. Anharmonicity, the long free paths of sound waves, any electrons' heat and a film's interfaces are left out.", "known_error": "It usually reads low, and it failed its check on films. For about 55 bulk oxide glasses at room temperature, it gave a median 0.8 of the measured value, and 0.65 to 1.1 for eight in ten. About a quarter of those were measured as diffusivities, which we multiplied by our own heat capacities. For 19 oxide and nitride films the median was 0.8 too, but that range was 0.5 to 1.6, and it predicted the changes between one laboratory's films no better than assuming none. In–Zn and In–Ga–Zn oxides read 0.45 to 0.75, and no oxide of Hf or Zr could be checked. Other temperatures are nearly unchecked, and the cold values can be much lower still, as Si₃N₄'s was at 100 K.", "numerical_tests": "In tests on three to fourteen oxide cells each, other k-points, a higher cutoff or HSE06 moved the value at 300 K by under 2%. Twice the atoms moved Al₂O₃'s by 2%, and SiO₂'s by −1 ± 8%. VASP's force constants, with our own sum, agreed within 3% in two cells.", "cautions": ["Some of these results are doubtful; see the notes after them."], "at_300_k_w_per_m_k": 0.993, "its_standard_error_over_the_cells": 0.03, "by_cell_at_300_k_w_per_m_k": {"1": 0.98, "2": 1.1, "3": 0.978, "4": 0.896, "5": 1.01, "6": 0.992}, "thermal_diffusivity_at_300_k_mm2_per_s": 0.409, "by_temperature_w_per_m_k": {"100 K": 0.484, "150 K": 0.685, "200 K": 0.827, "250 K": 0.925, "300 K": 0.993, "400 K": 1.08, "500 K": 1.12, "600 K": 1.15}, "notes_on_the_results": {"cautions": ["In cells 4 and 5, some interpolated modes away from Γ are imaginary, and are left out.", "In cell 5, halving or doubling the Gaussian changes the value at 100 K by 10%."]}}, "minimum_thermal_conductivity": {"method": "Cahill and Pohl's formula, for comparison, with the speeds of sound from Voigt's averages of VASP's r²SCAN+rVV10 elastic constants. For those a learned potential proposed how the ions follow a strain.", "known_error": "For about 75 oxides and nitrides, the value at 300 K was a median 1.0 times the measured one, and 0.7 to 1.6 for eight in ten. Such cells' Young's moduli average about a fifth under the measured ones, so the speeds are probably a tenth low.", "longitudinal_and_transverse_speeds_km_per_s": [5.89, 3.06], "at_300_k_w_per_m_k": 1.0, "at_high_temperature_w_per_m_k": 1.2}, "thermodynamics": {"method": "Our harmonic sums over the same r²SCAN+rVV10 modes of our DFT code, at constant volume.", "known_error": "They weren't checked against measurements. They leave out anharmonicity, expansion, the glass transition and the configurational entropy.", "heat_capacity_j_per_g_k": {"100 K": 0.171, "150 K": 0.268, "200 K": 0.343, "250 K": 0.398, "300 K": 0.438, "400 K": 0.487, "500 K": 0.515, "600 K": 0.531}, "vibrational_entropy_at_300_k_j_per_k_and_mole_of_atoms": 19.2, "zero_point_energy_mev_per_atom": 67.4}, "vibrations": {"method": "Our sums over the same harmonic r²SCAN+rVV10 modes and Allen–Feldman diffusivities of our DFT code, with the cells pooled. A participation ratio is 1 where all atoms share a mode's energy equally.", "known_error": "They weren't checked against measurements. In four cells of various glasses, VASP's wavenumbers agreed within about 5 cm⁻¹ (root mean square). So small a cell describes the lowest band poorly, and overstates a localised mode's participation ratio.", "columns": ["per cent of the modes", "their mean diffusivity in mm²/s", "per cent of the conductivity at 300 K", "their mean participation ratio at Γ", "per cent of the infrared intensity at Γ, by the Born charges of every cell"], "by_wavenumber_per_cm": {"0 to 50": [1.2, 1.325, 5.0, 0.18, 0.1], "50 to 100": [5.5, 0.653, 11.3, 0.27, 0.7], "100 to 150": [9.1, 0.516, 14.6, 0.31, 1.8], "150 to 200": [9.4, 0.477, 13.6, 0.35, 3.5], "200 to 250": [9.0, 0.435, 11.4, 0.4, 6.6], "250 to 300": [8.7, 0.371, 9.0, 0.43, 10.5], "300 to 350": [8.4, 0.329, 7.3, 0.43, 16.3], "350 to 400": [8.1, 0.324, 6.5, 0.41, 16.0], "400 to 450": [7.7, 0.338, 6.0, 0.38, 13.2], "450 to 500": [7.5, 0.306, 4.9, 0.36, 11.1], "500 to 550": [6.9, 0.281, 3.8, 0.32, 7.7], "550 to 600": [5.2, 0.26, 2.4, 0.3, 4.9], "600 to 650": [2.9, 0.237, 1.1, 0.27, 1.8], "650 to 700": [3.7, 0.284, 1.5, 0.28, 1.8], "700 to 750": [3.3, 0.25, 1.0, 0.21, 1.3], "750 to 800": [2.2, 0.168, 0.4, 0.13, 1.3], "800 to 850": [1.0, 0.119, 0.1, 0.05, 0.9], "850 to 900": [0.2, 0.282, 0.1, 0.03, 0.4]}}, "dielectric_response": {"method": "Perturbation theory in r²SCAN+rVV10 by our DFT code, on a shifted 2×2×2 mesh, with the ions' part from the harmonic modes at Γ. One soft mode can dominate that part in a cell, so these are medians over every cell.", "known_error": "These weren't themselves checked against measurements. In 356 oxide cells both constants were a median 2% above those of a method in VASP, whose static constant erred by about 25% against measured oxides. That one was 1.6 to 1.8 times too high for five of nine films with much La or Zr, and only 0.4 to 0.6 of the four highest measured constants, those of Nb₂O₅, SrTa₂O₆, LaLuO₃ and a bismuth borate.", "electronic_dielectric_constant": 5.36, "static_dielectric_constant": 26.4, "mean_born_charges_e": {"La": 4.39, "N": -3.36, "O": -2.69, "Zr": 5.09}}, "notes_on_the_results": {"remarks": ["3 of the 6 melts showed Bragg peaks at first, and ended amorphous only when cooled again, faster."]}, "run_times": ["r²SCAN+rVV10 relaxation, perturbation theory with a field and Allen–Feldman sums in our DFT code, 6 runs (95 to 103 atoms): 393 to 719 s each on 16 vCPUs (AMD EPYC)."]}